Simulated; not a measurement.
{"formula": "YCo3Ga2", "space_group": "Cmmm", "property": "magnetocrystalline anisotropy and orbital moments", "method": {"name": "r²SCAN with spin–orbit coupling, in the projected form, by second variation, summed by tetrahedra, without the spins' canting", "program": "dft", "known_error": "On 20 ferromagnetic metals in our tests, given their measured structures and orders, it had the measured easy direction for 16 and the anisotropy constant within a factor of two for 10, but another order can reverse its sign. r²SCAN has no unique form for spins that can tilt. On 60 random magnets with small cells, in the DFT code but with smearing, older PAW data and coarser k-meshes, the spin–orbit part in its multicollinear form, which we trust less, differed from the projected form's by a median of 21%, and had the other sign for 6."}, "notes": ["The remaining notes are on the crystal's structure and ground state.", "r²SCAN puts the magnetic metals Cr, Fe and Co too low in energy beside many of their compounds, so one that has been made can seem unstable, most of all where that element is among its competing phases.", "r²SCAN can give a metal moments that are too large, or that the real one lacks, and can choose the wrong order."], "caution": "The crystal's structure or ground state is in some doubt; see the notes after the results.", "values": {"anisotropy_constant_MJ_per_m3": 0.33, "anisotropy_energy_meV_per_magnetic_atom": 0.063, "easy_axis": "a", "hard_axis": "c", "direction_is_clear_of_the_k_point_error": true, "orbital_moments_μB": {"spins along a": {"Co2": 0.065, "Co1": 0.081}, "spins along b": {"Co2": 0.073, "Co1": 0.077}}}, "structure": {"cell": {"a": 5.06, "b": 9.373, "c": 3.79}, "sites": [["Y", "2a", 0, 0, 0], ["Co", "2c", 0.5, 0, 0.5], ["Co", "4f", 0.25, 0.25, 0.5], ["Ga", "4i", 0, 0.3365, 0]], "relaxed_in": "r²SCAN", "starting_structure": "a calculated one from the Alexandria database"}, "ground_state": {"method": "r²SCAN", "program": "dft", "energy_above_hull_meV_per_atom": 94, "magnetic_order": "antiferromagnetic"}, "notes_on_the_results": {"notes": ["In the calculated order, spins are parallel out to 2.53 Å, and opposed in all of the Co1–Co2 pairs at 2.66 Å and in all of the Co1–Co1 pairs at 3.79 Å. An element's sites are numbered as they come in the structure. The real crystal's pattern can be another.", "Spin–orbit coupling is added to the collinear state by second variation. In r²SCAN the spin moments within atomic spheres are Co2 ±1.52, Co1 ±1.32 μB.", "The easiest direction is a. Spins along b cost 0.063 meV per magnetic atom more, and along c, the hardest, 0.081. The barrier between the first two is K = 0.335 MJ/m³, to within about 0.009 from the k-points and how they are summed.", "In meV per magnetic atom, the energy along b less that along a is made of +0.045 from spin–orbit coupling in second variation with smearing, +0.000 from removing the smearing and +0.017 from the dipolar fields between the atoms (without a sample's shape). Half the change in each element's spin–orbit energy is Y +0.015, Co +0.011, Ga +0.021. That splits what two elements cause together equally between them, and would add up to the first part if second order were exact.", "Orbital moments are means over a site's atoms, projected on orthogonalised (Löwdin) atomic orbitals, in second variation, and positive where parallel to the atom's spin.", "The dipolar part is summed over the spin density of the run without spin–orbit coupling. It leaves out each atom's field on itself, taking an atom to be all the points that lie nearest to it. With touching spheres as the atoms, it would be +0.015 meV per magnetic atom, in place of +0.017.", "In its projected form, r²SCAN sees the spin density only along the direction that is being tested, so a tilt of the spins away from that direction has no exchange field. Symmetry lets the spins cant when they lie along some of these directions. The projected form leaves out the energy of that canting, which can exceed the whole anisotropy, and reverse its sign.", "The finest k-mesh has 2,048 points. The directions' energies are summed on it by tetrahedra, which have no smearing but converge more slowly with the k-mesh. The density, the spin and orbital moments and the elements' shares have a Gaussian smearing of 0.1 eV. The PAW data and the cutoff, of 561 eV, are the defaults of the DFT code.", "The anisotropy is for 0 K, and includes the dipolar energy. We haven't tested the orbital moments against measurements. The anisotropy belongs to the distorted crystal, and can be quite different in space group P6/mmm, with which the relaxation began.", "The remaining notes are on the crystal's structure and ground state.", "The crystal's relaxation began in space group P6/mmm with 6 atoms in the primitive cell, and didn't keep that symmetry.", "Another structure of this formula, one built by analogy with a form of TbCo₃Ga₂, in space group P-62m, lies 40 meV per atom below the crystal.", "Another structure of this formula, a measured one (COD 1524384) in space group P6/mmm, lies 19 meV per atom below the crystal.", "Against the structure on which the magnetic orders were first compared, the lowest one's relaxation strains the crystal by up to 3.8%."]}, "run_times": {"this_property": ["r²SCAN single point (12 atoms, 256 k-points, spin-polarised): 27 s on 8 vCPUs (Intel Xeon).", "NumPy and SciPy, dipolar sum over the spin density: 4 s on 8 vCPUs (Intel Xeon).", "r²SCAN single point with force-theorem magnetic anisotropy, continued from the converged state (12 atoms, 256 k-points, 2,048-point k-mesh for the non-self-consistent bands, spin-polarised): 3.8 min on 8 vCPUs (Intel Xeon).", "Together these used 34 vCPU-minutes."]}}